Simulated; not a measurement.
{"material": "amorphous C₉₁H₉ at 3.464 g/cm³", "nominal_atomic_percent": {"C": 91.0, "H": 9.0}, "how_its_cells_were_made": "Learned potentials (NEPs) cooled 6 melts of about 110 atoms (starting temperature 4000 K) at 35 to 140 K/ps, at the stated density. Of several coolings of each, the amorphous one of lowest energy was annealed by the learned potential PET-MAD. The amorphous ones were 6 from NEP89. VASP, in r²SCAN+rVV10 without spin, then relaxed each glass's atoms at 0 K. Springs hindered gas molecules from forming while it was hot. The density is an input. So fast a quench leaves far more dangling bonds than a real film has, and the composition may really crystallise or unmix.", "cell": "Number 5 of 6. One cell's values scatter about the glass's.", "atoms_in_the_cell": {"C": 100, "H": 10}, "structure": {"method": "A learned potential's quench, last relaxed in r²SCAN+rVV10 by our DFT code.", "cubic_cell_side_angstrom": 8.342, "positions_angstrom": {"C": [[4.93, 5.41, 3.54], [7.36, 1.56, 4.34], [7.11, 2.65, 2.02], [2.57, 5.22, 4.33], [7.75, 3.49, 0.94], [0.85, 3.71, 5.13], [5.58, 1.91, 6.1], [4.1, 0.23, 2.87], [2.72, 0.19, 3.47], [7.69, 0.92, 0.44], [2.88, 2.61, 8.26], [3.99, 6.09, 2.71], [2.11, 1.63, 3.75], [6.46, 2.03, 7.31], [7.19, 0.11, 3.97], [7.29, 4.48, 4.06], [5.14, 6.01, 0.25], [6.2, 3.82, 4.85], [3.94, 7.1, 5.1], [0.52, 5.86, 2.48], [2.85, 5.45, 2.1], [7.71, 5.4, 8.01], [3.56, 8.18, 8.31], [7.56, 5.94, 1.79], [5.22, 1.93, 3.91], [1.78, 6.52, 1.87], [0.87, 4.44, 2.7], [2.36, 0.46, 6.1], [0.04, 1.26, 5.37], [4.41, 6.27, 6.25], [8.26, 7.84, 3.47], [6.2, 2.31, 4.86], [1.51, 2.44, 1.83], [3.83, 6.01, 4.16], [2.83, 0.56, 1.1], [1.03, 0.27, 7.23], [0.14, 3.68, 3.78], [1.19, 5.48, 6.77], [4.02, 1.25, 1.8], [8.01, 2.36, 3.25], [0.79, 7.7, 0.04], [0.86, 2.39, 5.8], [7.06, 7.13, 1.46], [3.71, 3.48, 0.83], [1.6, 6.66, 0.4], [1.59, 4.36, 0.41], [5.8, 5.86, 6.04], [6.35, 7.65, 4.71], [5.7, 4.73, 0.79], [4.99, 0.49, 6.3], [0.86, 5.46, 8.16], [6.66, 1.36, 1.5], [4.84, 0.7, 3.93], [3.61, 0.62, 6.98], [2.6, 7.76, 4.84], [8.1, 0.3, 6.46], [4.31, 2.78, 6.3], [4.79, 4.01, 6.96], [4.63, 7.29, 2.32], [3.77, 5.11, 6.94], [5.0, 3.62, 0.09], [0.81, 3.66, 1.42], [1.7, 6.53, 4.54], [5.13, 4.11, 3.85], [3.7, 5.69, 8.3], [5.25, 2.18, 8.23], [3.88, 1.98, 7.44], [4.77, 3.0, 3.18], [8.18, 8.1, 1.07], [3.83, 2.7, 2.14], [6.05, 4.46, 6.24], [2.39, 4.6, 6.63], [5.52, 7.18, 1.17], [2.02, 8.0, 2.23], [5.07, 8.27, 0.3], [1.9, 3.52, 7.62], [0.8, 1.46, 8.13], [6.67, 6.44, 5.12], [1.98, 1.69, 0.67], [2.9, 6.88, 8.08], [0.83, 1.59, 2.8], [5.5, 6.65, 7.23], [0.64, 0.16, 2.39], [2.56, 2.88, 2.83], [2.29, 4.45, 3.06], [2.2, 1.81, 5.31], [5.02, 8.13, 5.01], [7.14, 4.85, 0.9], [3.21, 2.89, 5.35], [3.0, 4.76, 0.86], [7.41, 4.41, 6.92], [5.27, 1.23, 0.96], [7.62, 3.11, 7.63], [2.35, 4.11, 5.27], [7.82, 5.68, 4.76], [0.14, 4.83, 5.9], [0.69, 2.65, 7.26], [5.79, 8.12, 7.36], [7.03, 0.64, 7.46], [0.37, 6.5, 3.82]], "H": [[1.21, 6.54, 6.66], [6.72, 0.64, 2.3], [7.4, 6.4, 7.75], [5.33, 4.7, 1.79], [2.66, 6.92, 7.05], [6.28, 3.23, 2.37], [7.95, 7.66, 6.07], [0.7, 0.64, 4.81], [6.89, 4.84, 3.13], [1.32, 6.45, 5.48]]}}, "density": {"method": "It's an input.", "g_per_cm3": 3.46}, "pressure": {"method": "The static pressure at that density, in r²SCAN+rVV10 by our DFT code.", "known_error": "It was within 1.5 GPa of VASP's in 19 films. It depends on the quench, and isn't a prediction of a deposited film's stress.", "caution": "Some of these results are doubtful; see the notes after them.", "gpa": 49.3, "notes_on_the_results": {"caution": ["At this density the quenched network is strongly compressed, so the values below aren't those of a film that is free of stress."]}}, "thermal_conductivity": {"method": "Calculated by the harmonic theory of Allen and Feldman, in r²SCAN+rVV10 without spin, by our plane-wave PAW DFT code. That relaxed the cell's atoms again at its volume, to 0.003 eV/Å, and found its force constants by perturbation theory, at 500 eV and the k-point (¼, ¼, ¼). They were interpolated to 4×4×4 wavevectors. The long-ranged forces of the Born charges are left out in this cell, where the filled and empty levels at that k-point, which may be a defect's, lie within 0.5 eV, and the levels there are smeared by 0.05 eV. A mode's diffusivity sums its couplings to the others by the heat flux, and we gave that sum's delta function a Gaussian's standard deviation of 3.3 meV, which is four spacings of the lower half of the modes. The modes have Bose–Einstein statistics, and the structure is frozen at every temperature. Anharmonicity, the long free paths of sound waves, any electrons' heat and a film's interfaces are left out.", "known_error": "It failed its check, and can read far too low. For 17 films of silicon nitride, silicon and carbon at room temperature, it gave a median 0.7 of the measured value, and 0.4 to 1.0 for eight in ten. It told them apart no better than one constant does. Hydrogenated silicon came out at a third of the measured value, and a bulk diamond-like carbon at under a tenth. Three carbon films read 0.8 to 1.5 at room temperature, and 0.4 to 0.9 at 100 K.", "cautions": ["Some of these results are doubtful; see the notes after them."], "at_300_k_w_per_m_k": 2.39, "along_x_y_and_z_at_300_k_w_per_m_k": [2.33, 2.61, 2.21], "by_temperature_w_per_m_k": {"100 K": 0.422, "150 K": 0.886, "200 K": 1.41, "250 K": 1.92, "300 K": 2.39, "400 K": 3.13, "500 K": 3.65, "600 K": 4.02}, "notes_on_the_results": {"cautions": ["In this cell, halving or doubling the Gaussian changes the value at 300 K by 17%.", "In this cell, halving or doubling the Gaussian changes the value at 100 K by 54%."]}}, "run_times": ["r²SCAN+rVV10 relaxation, perturbation theory and Allen–Feldman sums in our DFT code (110 atoms): 295 s on 16 vCPUs (AMD EPYC)."]}